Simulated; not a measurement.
{"formula": "BiCrSe2", "space_group": "R-3m", "property": "optical response and colour of a metal", "method": {"name": "r²SCAN+rVV10", "program": "dft", "known_error": "In our tests on 21 metals, its reflectance near 633 nm missed the measured one by 4 percentage points in the median, but by 19 to 28 in copper, TiN and AuAl₂, and in an earlier test by 38 in VN."}, "notes": ["The spectrum is that of independent particles, without local fields or spin–orbit coupling. The free electrons' damping isn't calculated, but taken as 0.1 eV. The transitions between bands are smeared by 0.1 eV, and their lifetimes, which would smooth peaks and dips, are left out.", "A reflectance is a flat surface's at normal incidence, and the colour is that of its mirror reflection in daylight. They and ε are means over polarisations. The film is free-standing and has that mean ε, and the sunlight is AM1.5G. The sphere is far smaller than the wavelength, and a value for a range is a mean over photon energy. The dip is the lowest clear local minimum from 390 to 750 nm, and its place is only rough.", "These are the figures of the magnetic order that is given, and can change much with that order. The plasma energy and colour can be far off if the moments are false.", "The lowest plasmon is taken as the first energy at which ε₁ rises through zero with an ε₂ under 2, or under 5 if that zero is sharp. The strongest peak of energy loss can lie far higher. Over 8 eV ε₁ often grazes zero, so the plasmon can be many eV wide, and another zero could have counted. Its energy hasn't been tested against measurement.", "The remaining notes are on the crystal's structure and ground state.", "Without a U, r²SCAN+rVV10 can turn an insulating sulfide or selenide with moments into a metal, as r²SCAN did GaV₄S₈ in our tests, though most such metals had no gap in HSE06 either.", "r²SCAN+rVV10 can give a metal moments that are too large, or that the real one lacks, and can choose the wrong order."], "caution": "The crystal's structure or ground state is in some doubt; see the notes after the results.", "structure": {"cell": {"a": 3.628, "c": 25.661}, "sites": [["Bi", "3a", 0, 0, 0], ["Cr", "3b", 0, 0, 0.5], ["Se", "6c", 0, 0, 0.113]], "relaxed_in": "r²SCAN+rVV10", "starting_structure": "a calculated one from the Alexandria database"}, "values": {"unscreened_plasma_energy_of_free_electrons_eV": 4.47, "least_unscreened_plasma_energy_over_polarisations_eV": 0.93, "polarisation_of_plasmon_and_onset": "across c", "lowest_plasmon_eV": 18.48, "interband_onset_eV": null, "reflectance_percent": {"450 nm": 42, "550 nm": 44, "633 nm": 42, "650 nm": 42}, "permittivity_at_633_nm": {"ε1": 8.1, "ε2": 15}, "dip_in_reflectance": {"wavelength_nm": 650, "reflectance_percent": 42}, "interband_ε2": {"0.5 eV": 0.41, "0.75 eV": 1.9, "1 eV": 3.8, "1.25 eV": 7.6, "1.5 eV": 10, "2 eV": 15, "3 eV": 13, "5 eV": 7.1}, "colour_CIELAB": {"L*": 72, "a*": -2, "b*": 1, "C*": 2}, "sunlight_absorbed_by_an_opaque_piece_percent": 50, "daylight_through_a_10_nm_film_percent": 29, "width_of_hyperbolic_range_eV": 0.79, "absorption_of_a_small_sphere_in_water_um2_per_um3": {"400 to 700 nm": 16, "700 to 1350 nm": 8.7}, "mean_interband_ε2_from_800_to_2500_nm": 4.9}, "ground_state": {"method": "r²SCAN+rVV10", "program": "dft", "energy_above_hull_meV_per_atom": 16, "magnetic_order": "antiferromagnetic", "kind_of_order_is_decided_in_this_method": false}, "notes_on_the_results": {"notes": ["The free electrons' plasma energy is 4.47 eV (5.4 across c and 0.9 along c). The plasmon is given for light polarised across c, where the crystal conducts best. That polarisation's ε₁ first rises through zero at 1.38 eV, but with an ε₂ of 9.1 that is too damped to count as a plasmon. The lowest zero that is sharp, or has little loss, is the plasmon at 18.48 eV.", "Up to 8 eV, the mean ε₂ of the transitions between bands has a local peak of 15 at 2.1 eV. For light polarised across c, the ε₂ of the transitions between bands is already over 1 at 0.3 eV, the lowest energy that is looked at, so no onset is given. But it falls under 1 higher up. Counting only energies below 5 eV, it stays there longest from 0.35 eV, and that stretch ends at 0.59 eV. A clear window, in which it stays under 1 just above the plasmon, is looked for only where the plasmon lies under 5 eV.", "At 633 nm, by axis, ε is 3.4 + 9.3i across c and 17 + 27i along c. Depending on the polarisation, it reflects 36% across c and 54% along c, a contrast of 18 points.", "Between 0.5 and 5 eV, a small sphere of it in water absorbs with its most prominent peak at 1.21 eV, where its cross-section for each volume is 11 μm² per μm³ and ε is −3.6 + 8.4i for the polarisation that absorbs most. By 5 eV that cross-section has risen further, to 86. The sphere's plasmon needs ε₁ near −3.5 and a small ε₂.", "From 0.3 eV, the lowest energy that is looked at, to 1.09 eV the crystal is hyperbolic: ε₁ is negative for one polarisation and positive for another, and in both larger in size than ε₂. The loss matters least at 0.62 eV, where ε is −60 + 13i across c and 21 + 1.6i along c. Its upper end is set by the negative ε₁, and just beyond it ε is −7.0 + 7.2i across c.", "The remaining notes are on the crystal's structure and ground state.", "The magnetic order is undecided, since the lowest states are too close to rank with confidence.", "Spin–orbit coupling takes the ground state's density of states at the Fermi level from 0.14 to 0.19 per eV per atom."]}, "run_times": {"this_property": ["r²SCAN+rVV10 single point with independent-particle optics (8 atoms, 1,600 k-points, 128 bands, k·p interpolation between the k-points, spin-polarised): 93 s on 16 vCPUs (AMD EPYC)."]}}